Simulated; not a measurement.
{"material": "amorphous Ta₂O₅ on monolayer WS₂", "family": "amorphous insulators on monolayer channels", "design": {"channel": "WS2", "host": "Ta", "guest": null, "share": 0.4, "nitrogen": 0}, "what": "one periodic stack of amorphous Ta₂O₅ and monolayer WS₂, with two interfaces", "formula": "Ta30W12H8O79S24", "method": "A stack is periodic, with one perfect trigonal prismatic sheet of 12 formula units between the two faces of a film of the insulator. The film was melted and quenched alone by the learned potential PET-MAD, with every mass set to 25 u, and four hydrogens on each face, which extra anions balance (two H₂O in an oxide). Restraints kept it within 21 Å, the anions apart, and each hydrogen on an anion near its face. That potential, with D3's dispersion, laid the sheet on the film and set the stack's height. Then r²SCAN+rVV10 relaxed its atoms for up to about eight steps at Γ, and r²SCAN at one other k-point lined up the sheet and the film's middle by the potentials at their atoms. The insulator's edges are medians over 6 cells of the glass alone, which PET-MAD quenched and r²SCAN relaxed. They are from PBE0 with 1/ε∞ of exact exchange, in one snapshot of PET-MAD's zero-point and 300 K vibrations. The sheet is cut from the 2H crystal, as r²SCAN+rVV10 relaxes that. Its edges are the free sheet's in HSE06, each moved as spin–orbit coupling moves r²SCAN's. The code is our DFT code, but for the crystal, the spin–orbit shifts and the glass's ε∞, which are VASP's.", "check_against_measurements": {"summary": "This method failed its check, against 20 barriers for holes by photoemission on MoS₂ and WS₂ of one or more layers. A change of insulator was 1.31 eV off (root mean square), where 0.5 was allowed and predicting no change gives 1.28. The values were 1.0 eV off, and the worst, one each of TiO₂ and ZnO, 2.5 eV. Three changes of channel on silica were 0.95 eV off, against 0.57. Six conduction edges by internal photoemission were from 0.4 eV too low to 1.4 eV too high. These figures are from before hydrogen was tethered to the anions in the melt. The channel's gap, which the barrier for electrons subtracts, is unchecked, as are the density, the permittivity and the bonds.", "properties": {}}, "caveats": ["The barriers rest on the dipoles of the film's faces, which the potential and the assumed amount of hydrogen set, and the standard errors leave that out. The potential feels no long-range field, and nothing keeps a film unpolarised. So a stack's barriers are for the film's middle, between faces whose own can differ by 2 eV. An insulator that is grown on a sheet may meet it quite differently, and its screening of the sheet's gap isn't included.", "A stack has a gap if r²SCAN gives it over 0.3 eV at its one k-point. The others are averaged in, and the mean is unsound if they are the majority.", "By our own rule, a cell is partly crystallised if its cations' strongest Bragg peak is over half a perfect crystal's. Glassy ones have 0.15 to 0.4 of it, and some lie between.", "The hybrid's gaps of these glasses can miss those of real films by about 2 eV either way. Silica's is 9.9 eV against a measured 8.9 (Afanas'ev and Stesmans, 2000).", "The quick quench leaves defects in some films, such as molecules of water, or silicon with under four anions."], "this_stack": {"electron_barrier_ev": 0.725, "hole_barrier_ev": 2.864, "r2scan_gap_at_one_k_point_ev": 2.106}, "mean_of_all_stacks": {"electron_barrier_ev": 0.721, "hole_barrier_ev": 2.868, "percent_with_a_gap": 100.0}, "partly_crystallised": false, "strongest_bragg_peak_of_the_cations": 0.401, "closest_pair_across_without_hydrogen": {"atoms": "S–O", "angstrom": 3.07}, "hydrogens_on_no_anion": 0, "oxygens_with_two_or_more_hydrogens": 1, "quench_ps": 13.8, "structure_from_learned_potential": {"lattice_angstrom": [[10.97, 0.0, 0.0], [-5.485, 9.5, 0.0], [0.0, 0.0, 25.744]], "sites_fractional": [["W", 0.1641, 0.6738, 0.0711], ["S", 0.8309, 0.3415, 0.0095], ["S", 0.8314, 0.3408, 0.1303], ["W", 0.3309, 0.0072, 0.0714], ["S", 0.9978, 0.6758, 0.0111], ["S", 0.997, 0.6726, 0.1322], ["W", 0.1642, 0.1744, 0.0715], ["S", 0.8318, 0.8406, 0.0109], ["S", 0.8302, 0.8411, 0.1323], ["W", 0.3308, 0.5076, 0.0709], ["S", 0.9979, 0.1732, 0.0101], ["S", 0.9972, 0.1764, 0.1308], ["W", 0.4973, 0.8404, 0.0713], ["S", 0.165, 0.5088, 0.0099], ["S", 0.1631, 0.5067, 0.1314], ["W", 0.4975, 0.3409, 0.0706], ["S", 0.1635, 0.0063, 0.0121], ["S", 0.1646, 0.0082, 0.1325], ["W", 0.6639, 0.6739, 0.0713], ["S", 0.3298, 0.3399, 0.0102], ["S", 0.3311, 0.3411, 0.1317], ["W", 0.8309, 0.0073, 0.0711], ["S", 0.4977, 0.6744, 0.0104], ["S", 0.4971, 0.6739, 0.1319], ["W", 0.6638, 0.1741, 0.0702], ["S", 0.3304, 0.8406, 0.0107], ["S", 0.3306, 0.8407, 0.132], ["W", 0.8309, 0.5078, 0.0708], ["S", 0.4962, 0.1731, 0.0099], ["S", 0.4979, 0.1749, 0.1309], ["W", 0.9968, 0.8402, 0.0722], ["S", 0.6647, 0.508, 0.0101], ["S", 0.6644, 0.5068, 0.1315], ["W", 0.9983, 0.3416, 0.07], ["S", 0.6643, 0.0068, 0.0103], ["S", 0.6648, 0.009, 0.1313], ["Ta", 0.4815, 0.2707, 0.6845], ["Ta", 0.6223, 0.7368, 0.4445], ["O", 0.015, 0.0051, 0.454], ["Ta", 0.4787, 0.5501, 0.6795], ["O", 0.1851, 0.9995, 0.3726], ["Ta", 0.8903, 0.1224, 0.4429], ["O", 0.851, 0.7269, 0.6285], ["O", 0.5382, 0.1962, 0.6343], ["O", 0.298, 0.4519, 0.3878], ["Ta", 0.9323, 0.4787, 0.5972], ["O", 0.4199, 0.3345, 0.544], ["O", 0.9357, 0.8499, 0.7219], ["O", 0.3974, 0.3976, 0.7388], ["O", 0.9957, 0.4788, 0.8068], ["O", 0.9759, 0.0666, 0.2383], ["O", 0.5219, 0.0161, 0.3034], ["O", 0.2402, 0.4447, 0.5202], ["O", 0.8284, 0.5135, 0.4386], ["Ta", 0.4413, 0.3749, 0.3855], ["O", 0.8408, 0.3927, 0.3506], ["O", 0.8835, 0.0363, 0.6561], ["O", 0.0342, 0.7499, 0.4], ["O", 0.3863, 0.0415, 0.4475], ["O", 0.1511, 0.8391, 0.4814], ["O", 0.6571, 0.2053, 0.2318], ["O", 0.7533, 0.4751, 0.576], ["O", 0.2065, 0.3341, 0.8214], ["O", 0.4133, 0.6694, 0.7048], ["O", 0.9162, 0.0433, 0.3727], ["O", 0.8598, 0.1796, 0.3008], ["O", 0.9245, 0.4443, 0.2429], ["O", 0.709, 0.1876, 0.8191], ["Ta", 0.9495, 0.4701, 0.7346], ["O", 0.4081, 0.834, 0.6135], ["O", 0.6064, 0.0369, 0.681], ["O", 0.7054, 0.0331, 0.5819], ["O", 0.7623, 0.4481, 0.8772], ["O", 0.9414, 0.7692, 0.8484], ["O", 0.5689, 0.5486, 0.4089], ["O", 0.6695, 0.8917, 0.2795], ["O", 0.0588, 0.3085, 0.4347], ["O", 0.9757, 0.5077, 0.5251], ["O", 0.4765, 0.9533, 0.7772], ["O", 0.5758, 0.5974, 0.6116], ["Ta", 0.7212, 0.3301, 0.4096], ["O", 0.1328, 0.514, 0.3389], ["O", 0.6123, 0.2923, 0.4753], ["O", 0.4795, 0.0805, 0.5487], ["O", 0.2911, 0.116, 0.7086], ["O", 0.3913, 0.6641, 0.2869], ["O", 0.8287, 0.2804, 0.7247], ["O", 0.3822, 0.3808, 0.3143], ["Ta", 0.9691, 0.8848, 0.3809], ["Ta", 0.9102, 0.1204, 0.5856], ["Ta", 0.4936, 0.8402, 0.3235], ["O", 0.9348, 0.9641, 0.5625], ["O", 0.4213, 0.6497, 0.4569], ["Ta", 0.2785, 0.6863, 0.6607], ["Ta", 0.733, 0.6328, 0.5703], ["O", 0.5857, 0.8136, 0.3774], ["O", 0.1218, 0.6164, 0.6123], ["O", 0.9181, 0.1677, 0.5145], ["O", 0.2926, 0.1178, 0.8061], ["O", 0.2777, 0.8446, 0.6985], ["O", 0.3386, 0.8254, 0.367], ["Ta", 0.0516, 0.9389, 0.5152], ["O", 0.7323, 0.9342, 0.4615], ["Ta", 0.335, 0.9832, 0.751], ["O", 0.9141, 0.8633, 0.3119], ["O", 0.9227, 0.7253, 0.5243], ["Ta", 0.2401, 0.2391, 0.7681], ["Ta", 0.0976, 0.9446, 0.8337], ["Ta", 0.2738, 0.477, 0.3113], ["O", 0.183, 0.8568, 0.7958], ["Ta", 0.9643, 0.3829, 0.3], ["Ta", 0.8556, 0.0063, 0.2968], ["O", 0.0574, 0.626, 0.8997], ["O", 0.0941, 0.2032, 0.7207], ["O", 0.1294, 0.5426, 0.7085], ["O", 0.8718, 0.5899, 0.7603], ["O", 0.9109, 0.3046, 0.6075], ["O", 0.6299, 0.4614, 0.6901], ["O", 0.3206, 0.5341, 0.6263], ["O", 0.0318, 0.0446, 0.7963], ["Ta", 0.939, 0.5876, 0.8495], ["Ta", 0.296, 0.3791, 0.5796], ["O", 0.8912, 0.5302, 0.6685], ["Ta", 0.6633, 0.1012, 0.753], ["O", 0.8027, 0.766, 0.4137], ["O", 0.774, 0.0082, 0.758], ["O", 0.1544, 0.0209, 0.9005], ["Ta", 0.8111, 0.6572, 0.6988], ["Ta", 0.9273, 0.0185, 0.7234], ["O", 0.7645, 0.1837, 0.4221], ["O", 0.354, 0.2641, 0.4431], ["Ta", 0.4302, 0.1867, 0.5022], ["O", 0.6593, 0.6742, 0.5104], ["O", 0.6583, 0.6895, 0.71], ["O", 0.1305, 0.3558, 0.2677], ["O", 0.1467, 0.6084, 0.4466], ["O", 0.2269, 0.0723, 0.5344], ["Ta", 0.996, 0.6371, 0.4719], ["O", 0.5277, 0.1835, 0.7418], ["Ta", 0.5463, 0.0253, 0.6095], ["O", 0.3821, 0.349, 0.6448], ["O", 0.5628, 0.2985, 0.3711], ["Ta", 0.2256, 0.492, 0.4508], ["Ta", 0.2477, 0.896, 0.409], ["O", 0.1185, 0.2341, 0.5942], ["H", 0.5809, 0.0962, 0.2799], ["H", 0.7438, 0.2971, 0.2344], ["H", 0.6821, 0.1503, 0.2096], ["H", 0.0413, 0.1677, 0.2364], ["H", 0.7479, 0.4252, 0.9137], ["H", 0.2365, 0.1101, 0.9079], ["H", 0.7137, 0.2634, 0.8396], ["H", 0.1478, 0.3756, 0.8265]]}, "structure_after_r2scan": {"lattice_angstrom": [[10.97, 0.0, 0.0], [-5.485, 9.5, 0.0], [0.0, 0.0, 25.744]], "sites_fractional": [["W", 0.1344, 0.7106, 0.0736], ["S", 0.8016, 0.3784, 0.0121], ["S", 0.8013, 0.378, 0.1337], ["W", 0.3019, 0.0443, 0.0737], ["S", 0.9685, 0.712, 0.0126], ["S", 0.9679, 0.7104, 0.1348], ["W", 0.1348, 0.212, 0.0745], ["S", 0.8018, 0.8777, 0.0129], ["S", 0.8009, 0.8775, 0.1349], ["W", 0.3013, 0.5444, 0.0739], ["S", 0.9688, 0.2109, 0.0128], ["S", 0.9672, 0.2123, 0.1348], ["W", 0.4674, 0.877, 0.0735], ["S", 0.1355, 0.5446, 0.0126], ["S", 0.1343, 0.544, 0.1347], ["W", 0.4681, 0.3776, 0.0737], ["S", 0.1345, 0.0459, 0.0141], ["S", 0.1358, 0.0443, 0.1349], ["W", 0.6347, 0.7112, 0.0737], ["S", 0.3008, 0.3773, 0.0131], ["S", 0.3023, 0.3785, 0.1351], ["W", 0.8019, 0.0445, 0.0737], ["S", 0.4678, 0.7106, 0.0127], ["S", 0.4681, 0.7111, 0.1347], ["W", 0.6344, 0.2112, 0.073], ["S", 0.3009, 0.8772, 0.0125], ["S", 0.3011, 0.8771, 0.1346], ["W", 0.8016, 0.5451, 0.0734], ["S", 0.4674, 0.211, 0.0123], ["S", 0.4686, 0.2111, 0.1345], ["W", 0.9678, 0.8773, 0.0742], ["S", 0.6345, 0.5446, 0.0126], ["S", 0.6351, 0.5445, 0.1345], ["W", 0.9685, 0.3782, 0.0733], ["S", 0.6348, 0.0437, 0.0126], ["S", 0.6344, 0.0443, 0.134], ["Ta", 0.4882, 0.2548, 0.6827], ["Ta", 0.6321, 0.726, 0.4436], ["O", 0.0237, 0.9939, 0.4523], ["Ta", 0.4837, 0.5324, 0.6783], ["O", 0.1917, 0.9858, 0.37], ["Ta", 0.9005, 0.1113, 0.441], ["O", 0.8567, 0.7128, 0.6265], ["O", 0.5436, 0.1793, 0.6323], ["O", 0.3086, 0.4386, 0.3861], ["Ta", 0.942, 0.4656, 0.5954], ["O", 0.4311, 0.3214, 0.5417], ["O", 0.9422, 0.8344, 0.7198], ["O", 0.404, 0.3807, 0.7365], ["O", 0.0004, 0.4671, 0.8054], ["O", 0.996, 0.0661, 0.2385], ["O", 0.5609, 0.0299, 0.3184], ["O", 0.2516, 0.4306, 0.5171], ["O", 0.8344, 0.5016, 0.4388], ["Ta", 0.4532, 0.3655, 0.3835], ["O", 0.8612, 0.3873, 0.3526], ["O", 0.8965, 0.0255, 0.6551], ["O", 0.0401, 0.7372, 0.3985], ["O", 0.3908, 0.0251, 0.4456], ["O", 0.1578, 0.8262, 0.4794], ["O", 0.6539, 0.2242, 0.2444], ["O", 0.762, 0.4607, 0.5747], ["O", 0.2221, 0.3172, 0.8218], ["O", 0.4177, 0.6515, 0.704], ["O", 0.9255, 0.034, 0.3708], ["O", 0.8761, 0.1777, 0.2994], ["O", 0.9422, 0.4531, 0.246], ["O", 0.7137, 0.1731, 0.8166], ["Ta", 0.9566, 0.4559, 0.7333], ["O", 0.4182, 0.8187, 0.6118], ["O", 0.6158, 0.0239, 0.6789], ["O", 0.7163, 0.0223, 0.5804], ["O", 0.7655, 0.4291, 0.8767], ["O", 0.9402, 0.7528, 0.842], ["O", 0.5789, 0.5373, 0.4087], ["O", 0.6805, 0.8917, 0.2766], ["O", 0.0677, 0.2974, 0.433], ["O", 0.9857, 0.4944, 0.5236], ["O", 0.4852, 0.9374, 0.7751], ["O", 0.5813, 0.5783, 0.6098], ["Ta", 0.7322, 0.319, 0.408], ["O", 0.1509, 0.5092, 0.3396], ["O", 0.6215, 0.2761, 0.4737], ["O", 0.4876, 0.0657, 0.5466], ["O", 0.298, 0.1013, 0.7075], ["O", 0.4065, 0.6618, 0.2857], ["O", 0.8365, 0.2657, 0.7229], ["O", 0.3992, 0.3774, 0.3123], ["Ta", 0.9766, 0.8743, 0.3786], ["Ta", 0.9212, 0.1079, 0.5842], ["Ta", 0.5113, 0.8392, 0.3229], ["O", 0.942, 0.9496, 0.561], ["O", 0.4299, 0.6397, 0.4552], ["Ta", 0.2868, 0.673, 0.6594], ["Ta", 0.7398, 0.6175, 0.5686], ["O", 0.5924, 0.7984, 0.3759], ["O", 0.131, 0.6046, 0.6108], ["O", 0.9287, 0.1541, 0.5131], ["O", 0.3028, 0.0977, 0.8042], ["O", 0.287, 0.8313, 0.6962], ["O", 0.3455, 0.814, 0.3633], ["Ta", 0.0597, 0.9259, 0.5132], ["O", 0.74, 0.9227, 0.4597], ["Ta", 0.3432, 0.9682, 0.7501], ["O", 0.9198, 0.8544, 0.3103], ["O", 0.9316, 0.712, 0.5234], ["Ta", 0.2478, 0.2201, 0.7678], ["Ta", 0.107, 0.9231, 0.8331], ["Ta", 0.2912, 0.4743, 0.3095], ["O", 0.1902, 0.8363, 0.7938], ["Ta", 0.9827, 0.3817, 0.2995], ["Ta", 0.868, 0.0034, 0.2943], ["O", 0.0588, 0.6214, 0.8976], ["O", 0.1031, 0.1907, 0.7206], ["O", 0.1369, 0.5312, 0.7069], ["O", 0.8748, 0.5726, 0.7582], ["O", 0.9219, 0.2921, 0.6057], ["O", 0.6371, 0.4451, 0.6889], ["O", 0.329, 0.5203, 0.6242], ["O", 0.0472, 0.0296, 0.7946], ["Ta", 0.9381, 0.5721, 0.8478], ["Ta", 0.3067, 0.3668, 0.5772], ["O", 0.9002, 0.5181, 0.6668], ["Ta", 0.6717, 0.0861, 0.7508], ["O", 0.811, 0.7552, 0.4125], ["O", 0.7835, 0.9941, 0.7569], ["O", 0.1653, 0.9789, 0.9008], ["Ta", 0.8176, 0.6421, 0.6967], ["Ta", 0.9375, 0.0051, 0.7228], ["O", 0.7745, 0.1717, 0.4215], ["O", 0.3647, 0.2506, 0.4407], ["Ta", 0.4387, 0.1726, 0.4995], ["O", 0.6674, 0.6635, 0.5094], ["O", 0.6639, 0.6738, 0.707], ["O", 0.1457, 0.355, 0.2661], ["O", 0.1555, 0.5978, 0.4448], ["O", 0.2349, 0.0597, 0.5321], ["Ta", 0.004, 0.6247, 0.4706], ["O", 0.535, 0.1671, 0.7394], ["Ta", 0.5544, 0.0103, 0.6071], ["O", 0.3888, 0.3328, 0.6426], ["O", 0.5768, 0.2911, 0.3687], ["Ta", 0.236, 0.4818, 0.4482], ["Ta", 0.2533, 0.8807, 0.4061], ["O", 0.1291, 0.2215, 0.5919], ["H", 0.6023, 0.1082, 0.2931], ["H", 0.7399, 0.3162, 0.2448], ["H", 0.6633, 0.1788, 0.2136], ["H", 0.062, 0.1675, 0.2368], ["H", 0.7562, 0.4068, 0.9134], ["H", 0.2063, 0.0571, 0.9249], ["H", 0.7164, 0.2462, 0.8383], ["H", 0.187, 0.3792, 0.8307]]}, "definitions": "The barrier for holes is the channel's valence edge less the insulator's, and that for electrons is the insulator's conduction edge less the channel's. By our own rule, the glass's valence edge passes over one filled level for every 20 anions, which in oxides usually puts it 0.2 to 0.7 eV under the highest, and with nitrogen can put it further. Its conduction edge passes over up to as many empty levels that are spread over fewer than ten atoms.", "run_times": ["r²SCAN and HSE06 on the channel in our DFT code, 2 runs (3 to 12 atoms): 22 to 28 s each on 16 vCPUs (AMD EPYC, Intel Xeon).", "melt, quench and vibrations of the glass with PET-MAD, 6 runs (98 atoms): 900 to 1,981 s each on 4 vCPUs (AMD EPYC, Intel Xeon).", "r²SCAN relaxation of the glass in our DFT code, 6 runs (98 atoms): 135 to 507 s each on 16 vCPUs (AMD EPYC, Intel Xeon).", "levels of the glass in our DFT code, once with HSE06 and twice with dielectric-dependent PBE0, 6 runs (98 atoms): 205 to 414 s each on 16 vCPUs (AMD EPYC).", "melt and quench of the film with PET-MAD, 16 runs (117 atoms): 723 to 2,313 s each on 4 vCPUs (AMD EPYC, Intel Xeon).", "relaxation of the sheet on the film with PET-MAD and D3, 16 runs (153 atoms): 281 to 653 s each on 4 vCPUs (AMD EPYC, Intel Xeon).", "r²SCAN+rVV10 relaxation of the stack in our DFT code, 16 runs (153 atoms): 56 to 257 s each on 16 vCPUs (AMD EPYC, Intel Xeon)."]}